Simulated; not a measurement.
{"formula": "K2Np2PuSe6", "space_group": "C2/m", "property": "orbital make-up of the electronic states", "method": {"name": "r²SCAN+rVV10, with Löwdin's projections of the states", "program": "our DFT code", "known_error": "In our tests on 61 crystals, our DFT code and VASP agreed within 0.05 eV on a centre and 1 point on a share nine times in ten, but another choice of orbitals often changes a share by 10 to 60% of itself, and typically moves a centre by 0.1 eV, or by 0.3 for an early metal's d and 0.7 for a metal's p."}, "notes": ["Our DFT code projects the states on free atoms' orbitals, made orthogonal by Löwdin's method, and our own script averages over energy, so counts and shares are approximate.", "A shell's centre is the mean energy of the middle 80% of its filled states, over all its element's atoms, and its marks are the means around their 10% and 90% points. Its count includes its share of the bonds, so a formally empty shell has one too.", "Energies are from the Fermi level, and states are counted down to −12 eV, or −17 for K 3p, Np 6d, Pu 6d and Se 4p. A shell may have gaps between its marks, so its centre is a mean and needn't be a level. Weight in a distant band can pull a mark far out, and the centre too.", "In reality the 5f states of Np and Pu are much changed by spin–orbit coupling and by correlation, which are left out, so their figures are only a rough guide.", "Densities of states are of both spins, and are converged to about 5%, except beside narrow peaks and in dips. Those at the Fermi level are averaged over about 0.1 eV, so beside a steep edge they take in its tail.", "The empty d shell of K isn't projected on, though those of Ca, Sr and Ba are. So the other atoms' figures take in part of that weight, and can read up to about a fifth higher than they would beside one of those three.", "The rest of the states lies in shells that aren't named, such as most elements' outer s, or in no orbital, as between the atoms. Most metals' empty p shells aren't projected on, so their neighbours' counts and shares take in part of that weight.", "The d shells of Np and Pu are wide enough to take in part of the neighbours' states, so their weight in the filled states and at the Fermi level can be too high.", "These states are calculated without spin–orbit coupling, which would split Se 4p.", "The remaining notes are on the crystal's structure and ground state.", "A partly filled 5f shell has several states in r²SCAN, and a calculation can end in one that is up to 0.1 eV per atom above the lowest, with another gap and another ranking of the magnetic orders.", "The ground state's moments on neptunium and plutonium are the spins alone, without the orbital moments that spin–orbit coupling brings. The real moments on neptunium and plutonium, and their order, may be quite different, or they may vanish.", "r²SCAN puts the filled 5f levels of neptunium and plutonium too high and the empty ones too low, which can close a gap, and then makes its magnetic order unreliable.", "r²SCAN+rVV10 can give a metal moments that are too large, or that the real one lacks, and can choose the wrong order."], "caution": "The crystal's structure or ground state is in some doubt; see the notes after the results.", "structure": {"cell": {"a": 7.316, "b": 12.619, "c": 8.005, "beta": 107.51}, "sites": [["K", "4g", 0, 0.1676, 0], ["Np", "4h", 0, 0.3338, 0.5], ["Pu", "2c", 0, 0, 0.5], ["Se", "4i", 0.2622, 0, 0.2941], ["Se", "8j", 0.2347, 0.1653, 0.7055]], "relaxed_in": "r²SCAN+rVV10", "starting_structure": "a calculated one from the Alexandria database"}, "values": {"filled_shells": {"K 3p": {"electrons_per_atom": 6.0, "centre_eV": -14.08, "lower_mark_eV": -14.2, "upper_mark_eV": -13.9}, "Np 6d": {"electrons_per_atom": 2.0, "centre_eV": null, "lower_mark_eV": null, "upper_mark_eV": -1.9}, "Np 5f": {"electrons_per_atom": 4.1, "centre_eV": -0.78, "lower_mark_eV": -2.1, "upper_mark_eV": -0.3}, "Pu 6d": {"electrons_per_atom": 2.2, "centre_eV": null, "lower_mark_eV": null, "upper_mark_eV": -1.9}, "Pu 5f": {"electrons_per_atom": 5.2, "centre_eV": -1.29, "lower_mark_eV": -2.3, "upper_mark_eV": -0.3}, "Se 4p": {"electrons_per_atom": 4.6, "centre_eV": -2.5, "lower_mark_eV": -3.6, "upper_mark_eV": -1.6}}, "states_at_the_fermi_level_per_eV_per_atom": 0.25, "mean_states_per_eV_per_atom_in_ranges_from_the_fermi_level": {"−1.5 to 0 eV": 0.76, "−0.3 to 0 eV": 0.68, "0 to 0.3 eV": 0.24, "0 to 1.5 eV": 0.42}, "shares_at_the_fermi_level_percent": {"Pu 5f": 38, "Np 5f": 37, "Se 4p": 18, "Np 6d": 4, "Pu 6d": 1, "the rest": 2}, "states_at_the_fermi_level_per_eV_per_atom_of_its_element": {"Np 6d": 0.055, "Np 5f": 0.51, "Pu 6d": 0.039, "Pu 5f": 1.05, "Se 4p": 0.081}}, "ground_state": {"method": "r²SCAN+rVV10", "program": "our DFT code", "energy_above_hull_meV_per_atom": 17, "magnetic_order": "ferromagnetic"}, "notes_on_the_results": {"notes": ["Part of Np 6d lies far down, among the s bands, which pull its lower mark down to −12.5 eV, and can pull its centre too, which comes out at −3.92 eV, so neither is given as a value.", "Part of Pu 6d lies far down, among the s bands, which pull its lower mark down to −12.5 eV, and can pull its centre too, which comes out at −4.37 eV, so neither is given as a value.", "Within 1.5 eV of the Fermi level the density of states, per eV and atom and averaged over about 0.1 eV, is highest (2.10) at −0.65 eV. It stays above half of that from −0.78 to −0.58 eV. Unaveraged, it is under 0.002, as in a gap or a very light band, from about +0.87 to +1.27 eV.", "The remaining notes are on the crystal's structure and ground state.", "The gap depends on the magnetic order: on the k-points of the final runs in r²SCAN+rVV10, an order with opposed spins at +19.9 meV per Np or Pu atom has a gap of about 0.6 eV, where the given order has none."]}, "run_times": {"this_property": ["Our DFT code, r²SCAN+rVV10 single point with density of states (11 atoms, 180 k-points, 1,089-point k-mesh for the density of states, spin-polarised): 17 min on 16 vCPUs (Intel Xeon)."]}}